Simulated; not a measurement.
{"material": "amorphous Zr₀.₉Er₀.₁O₁.₉₅ on 4H-SiC", "family": "amorphous insulators on GaN and silicon carbide", "design": {"channel": "4H-SiC", "host": "Zr", "guest": "Er", "share": 0.1, "nitrogen": 0}, "what": "one periodic stack of amorphous Zr₀.₉Er₀.₁O₁.₉₅ and 4H-SiC(0001), with two interfaces", "formula": "Er4Zr31C120H24O80Si120", "method": "Quenched from the melt with the learned potential PET-MAD, and partly relaxed in r²SCAN (our DFT code) with the channel's inner planes held. The barriers use this stack's line-up, HSE06 edges for the channel, and dielectric-dependent PBE0 edges for the vibrating glass. The channel is two mirrored halves, whose backs are capped with hydrogen and face each other across a gap.", "check_against_measurements": {"summary": "Barriers for holes were compared with 18 photoemission values from three groups, mostly of simple oxides on GaN. A change of insulator within one group's values was 0.63 eV off, against 1.03 eV for predicting no change, but among the metal oxides alone it was hardly better than predicting no change. Barriers for electrons failed the same check (1.6 eV off, no better than no change), and oxynitrides, the interface's own dipole and the other properties are unchecked.", "properties": {"barrier for holes": {"bar": "missed, with an error in a change of 0.63 eV, where 0.5 was allowed and predicting no change gives 1.03", "least_change_taken_as_resolved": "0.65 eV"}}, "failed": {"barrier for electrons": "an error in a change of 1.63 eV, against a bar of 0.50 and 1.60 for predicting no change"}}, "known_limit": "Against 12 measured cases on GaN and SiC, ten of this method's conduction edges were within about 0.8 eV, as often high as low. MgO's was about 3 eV too low, and that of an oxide of Al and Ti 1.5 eV too high. So a change in the barrier for electrons between insulators was no better than predicting none. Where our DFT code holds a lanthanide's 4f shell in the core, it uses pslibrary's PAW files with an added f projector. That projector was set by agreement with VASP, so a repeat in VASP isn't wholly independent.", "caveats": ["The learned potential treated Er as Y. DFT has Er with its 4f shell in the core, so the edges leave out any 4f levels.", "By our own rule, a cell is partly crystallised if its cations' strongest Bragg peak is over half a perfect crystal's. Glassy ones have 0.15 to 0.4 of it, and some lie between.", "The hybrid's gaps of these glasses can miss those of real films by about 2 eV either way. Silica's is 9.9 eV against a measured 8.9 (Afanas'ev and Stesmans, 2000), and MgO's barriers on GaN are 2.3 eV for holes and 0.1 for electrons, against a measured 1.2 and 2.8 (Supardan and colleagues, 2019)."], "quench_ps": 13.8, "partly_crystallised": false, "strongest_bragg_peak_of_the_cations": 0.275, "barriers_ev": {"electrons": 0.158, "holes": 2.249}, "r2scan_gap_at_one_k_point_ev": 2.531, "largest_force_left_ev_angstrom": 0.059, "structure_from_learned_potential": {"lattice_angstrom": [[9.228, 5.328, 0.0], [-9.228, 5.328, 0.0], [0.0, 0.0, 46.316]], "sites_fractional": [["Si", 0.0, 0.5018, 0.5912], ["Si", 0.1668, 0.8335, 0.5919], ["Si", 0.9995, 0.9974, 0.5911], ["Si", 0.1691, 0.338, 0.5921], ["Si", 0.3326, 0.6651, 0.5934], ["Si", 0.3355, 0.1675, 0.5925], ["Si", 0.501, 0.4961, 0.5924], ["Si", 0.6655, 0.8346, 0.5932], ["Si", 0.5012, 0.0017, 0.5925], ["Si", 0.6715, 0.3365, 0.5908], ["Si", 0.8339, 0.669, 0.5917], ["Si", 0.8351, 0.1673, 0.592], ["C", 0.1686, 0.6673, 0.5786], ["C", 0.3343, 0.0008, 0.5789], ["C", 0.1676, 0.1681, 0.5792], ["C", 0.3365, 0.501, 0.5788], ["C", 0.4992, 0.8332, 0.5794], ["C", 0.5018, 0.3325, 0.5781], ["C", 0.6653, 0.6671, 0.5792], ["C", 0.8326, 0.9992, 0.5786], ["C", 0.6688, 0.1678, 0.5784], ["C", 0.8346, 0.5033, 0.5777], ["C", 0.0003, 0.8328, 0.5776], ["C", 0.0009, 0.3341, 0.5784], ["Si", 0.1673, 0.6669, 0.5377], ["Si", 0.3335, 0.0002, 0.5378], ["Si", 0.167, 0.167, 0.5378], ["Si", 0.3341, 0.5004, 0.5377], ["Si", 0.4996, 0.833, 0.538], ["Si", 0.5001, 0.3332, 0.5374], ["Si", 0.6661, 0.6668, 0.5378], ["Si", 0.8327, 0.9996, 0.5376], ["Si", 0.667, 0.1667, 0.5375], ["Si", 0.8335, 0.5008, 0.5371], ["Si", 0.9999, 0.833, 0.5372], ["Si", 0.0, 0.3333, 0.5375], ["C", 0.1667, 0.5, 0.5238], ["C", 0.3333, 0.8333, 0.5238], ["C", 0.1667, 1.0, 0.5238], ["C", 0.3333, 0.3333, 0.5238], ["C", 0.5, 0.6667, 0.5238], ["C", 0.5, 0.1667, 0.5238], ["C", 0.6667, 0.5, 0.5238], ["C", 0.8333, 0.8333, 0.5238], ["C", 0.6667, 1.0, 0.5238], ["C", 0.8333, 0.3333, 0.5238], ["C", 0.0, 0.6667, 0.5238], ["C", 0.0, 0.1667, 0.5238], ["Si", 0.1667, 0.5, 0.483], ["Si", 0.3333, 0.8333, 0.483], ["Si", 0.1667, 1.0, 0.483], ["Si", 0.3333, 0.3333, 0.483], ["Si", 0.5, 0.6667, 0.483], ["Si", 0.5, 0.1667, 0.483], ["Si", 0.6667, 0.5, 0.483], ["Si", 0.8333, 0.8333, 0.483], ["Si", 0.6667, 1.0, 0.483], ["Si", 0.8333, 0.3333, 0.483], ["Si", 0.0, 0.6667, 0.483], ["Si", 0.0, 0.1667, 0.483], ["C", 0.1667, 0.6667, 0.4693], ["C", 0.3333, 0.0, 0.4693], ["C", 0.1667, 0.1667, 0.4693], ["C", 0.3333, 0.5, 0.4693], ["C", 0.5, 0.8333, 0.4693], ["C", 0.5, 0.3333, 0.4693], ["C", 0.6667, 0.6667, 0.4693], ["C", 0.8333, 0.0, 0.4693], ["C", 0.6667, 0.1667, 0.4693], ["C", 0.8333, 0.5, 0.4693], ["C", 0.0, 0.8333, 0.4693], ["C", 0.0, 0.3333, 0.4693], ["Si", 0.1667, 0.6667, 0.4286], ["Si", 0.3333, 0.0, 0.4286], ["Si", 0.1667, 0.1667, 0.4286], ["Si", 0.3333, 0.5, 0.4286], ["Si", 0.5, 0.8333, 0.4286], ["Si", 0.5, 0.3333, 0.4286], ["Si", 0.6667, 0.6667, 0.4286], ["Si", 0.8333, 0.0, 0.4286], ["Si", 0.6667, 0.1667, 0.4286], ["Si", 0.8333, 0.5, 0.4286], ["Si", 0.0, 0.8333, 0.4286], ["Si", 0.0, 0.3333, 0.4286], ["C", 1.0, 0.5, 0.4151], ["C", 0.1667, 0.8333, 0.4151], ["C", 0.0, 0.0, 0.4151], ["C", 0.1667, 0.3333, 0.4151], ["C", 0.3333, 0.6667, 0.4151], ["C", 0.3333, 0.1667, 0.4151], ["C", 0.5, 0.5, 0.4151], ["C", 0.6667, 0.8333, 0.4151], ["C", 0.5, 1.0, 0.4151], ["C", 0.6667, 0.3333, 0.4151], ["C", 0.8333, 0.6667, 0.4151], ["C", 0.8333, 0.1667, 0.4151], ["Si", 1.0, 0.5, 0.3742], ["Si", 0.1667, 0.8333, 0.3742], ["Si", 0.0, 0.0, 0.3742], ["Si", 0.1667, 0.3333, 0.3742], ["Si", 0.3333, 0.6667, 0.3742], ["Si", 0.3333, 0.1667, 0.3742], ["Si", 0.5, 0.5, 0.3742], ["Si", 0.6667, 0.8333, 0.3742], ["Si", 0.5, 1.0, 0.3742], ["Si", 0.6667, 0.3333, 0.3742], ["Si", 0.8333, 0.6667, 0.3742], ["Si", 0.8333, 0.1667, 0.3742], ["C", 0.1667, 0.6667, 0.3606], ["C", 0.3333, 0.0, 0.3606], ["C", 0.1667, 0.1667, 0.3606], ["C", 0.3333, 0.5, 0.3606], ["C", 0.5, 0.8333, 0.3606], ["C", 0.5, 0.3333, 0.3606], ["C", 0.6667, 0.6667, 0.3606], ["C", 0.8333, 0.0, 0.3606], ["C", 0.6667, 0.1667, 0.3606], ["C", 0.8333, 0.5, 0.3606], ["C", 0.0, 0.8333, 0.3606], ["C", 0.0, 0.3333, 0.3606], ["H", 0.1667, 0.6667, 0.3375], ["H", 0.3333, 0.0, 0.3375], ["H", 0.1667, 0.1667, 0.3375], ["H", 0.3333, 0.5, 0.3375], ["H", 0.5, 0.8333, 0.3375], ["H", 0.5, 0.3333, 0.3375], ["H", 0.6667, 0.6667, 0.3375], ["H", 0.8333, 0.0, 0.3375], ["H", 0.6667, 0.1667, 0.3375], ["H", 0.8333, 0.5, 0.3375], ["H", 0.0, 0.8333, 0.3375], ["H", 0.0, 0.3333, 0.3375], ["Si", 0.0071, 0.5055, 0.9985], ["Si", 0.1687, 0.8337, 0.0002], ["Si", 0.0033, 0.9981, 0.0012], ["Si", 0.1629, 0.3312, 0.0006], ["Si", 0.3357, 0.6707, 0.9998], ["Si", 0.3302, 0.1723, 0.9954], ["Si", 0.4975, 0.5011, 0.9984], ["Si", 0.6666, 0.8341, 0.9999], ["Si", 0.5027, 0.0093, 0.9971], ["Si", 0.6685, 0.3383, 0.9998], ["Si", 0.83, 0.6659, 0.0003], ["Si", 0.8337, 0.174, 0.0017], ["C", 0.1697, 0.6696, 0.0139], ["C", 0.334, 0.0056, 0.0111], ["C", 0.1671, 0.1667, 0.0136], ["C", 0.3322, 0.5007, 0.0129], ["C", 0.5023, 0.8398, 0.0123], ["C", 0.4984, 0.3348, 0.0118], ["C", 0.6643, 0.6668, 0.0135], ["C", 0.835, 0.0033, 0.0128], ["C", 0.6664, 0.1705, 0.0139], ["C", 0.837, 0.503, 0.0128], ["C", 0.9996, 0.8309, 0.014], ["C", 0.0004, 0.3374, 0.0139], ["Si", 0.167, 0.667, 0.0543], ["Si", 0.3339, 0.0018, 0.0531], ["Si", 0.1676, 0.1666, 0.0541], ["Si", 0.3334, 0.5001, 0.0539], ["Si", 0.5003, 0.8349, 0.0537], ["Si", 0.499, 0.3331, 0.0533], ["Si", 0.6657, 0.6662, 0.0542], ["Si", 0.8336, 0.0006, 0.0542], ["Si", 0.6661, 0.1671, 0.0544], ["Si", 0.8343, 0.5006, 0.0539], ["Si", 0.0001, 0.8326, 0.0545], ["Si", 0.0001, 0.3345, 0.0545], ["C", 0.1667, 0.5, 0.0678], ["C", 0.3333, 0.8333, 0.0678], ["C", 0.1667, 1.0, 0.0678], ["C", 0.3333, 0.3333, 0.0678], ["C", 0.5, 0.6667, 0.0678], ["C", 0.5, 0.1667, 0.0678], ["C", 0.6667, 0.5, 0.0678], ["C", 0.8333, 0.8333, 0.0678], ["C", 0.6667, 1.0, 0.0678], ["C", 0.8333, 0.3333, 0.0678], ["C", 0.0, 0.6667, 0.0678], ["C", 0.0, 0.1667, 0.0678], ["Si", 0.1667, 0.5, 0.1087], ["Si", 0.3333, 0.8333, 0.1087], ["Si", 0.1667, 1.0, 0.1087], ["Si", 0.3333, 0.3333, 0.1087], ["Si", 0.5, 0.6667, 0.1087], ["Si", 0.5, 0.1667, 0.1087], ["Si", 0.6667, 0.5, 0.1087], ["Si", 0.8333, 0.8333, 0.1087], ["Si", 0.6667, 1.0, 0.1087], ["Si", 0.8333, 0.3333, 0.1087], ["Si", 0.0, 0.6667, 0.1087], ["Si", 0.0, 0.1667, 0.1087], ["C", 0.1667, 0.6667, 0.1223], ["C", 0.3333, 0.0, 0.1223], ["C", 0.1667, 0.1667, 0.1223], ["C", 0.3333, 0.5, 0.1223], ["C", 0.5, 0.8333, 0.1223], ["C", 0.5, 0.3333, 0.1223], ["C", 0.6667, 0.6667, 0.1223], ["C", 0.8333, 0.0, 0.1223], ["C", 0.6667, 0.1667, 0.1223], ["C", 0.8333, 0.5, 0.1223], ["C", 0.0, 0.8333, 0.1223], ["C", 0.0, 0.3333, 0.1223], ["Si", 0.1667, 0.6667, 0.1631], ["Si", 0.3333, 0.0, 0.1631], ["Si", 0.1667, 0.1667, 0.1631], ["Si", 0.3333, 0.5, 0.1631], ["Si", 0.5, 0.8333, 0.1631], ["Si", 0.5, 0.3333, 0.1631], ["Si", 0.6667, 0.6667, 0.1631], ["Si", 0.8333, 0.0, 0.1631], ["Si", 0.6667, 0.1667, 0.1631], ["Si", 0.8333, 0.5, 0.1631], ["Si", 0.0, 0.8333, 0.1631], ["Si", 0.0, 0.3333, 0.1631], ["C", 1.0, 0.5, 0.1766], ["C", 0.1667, 0.8333, 0.1766], ["C", 0.0, 0.0, 0.1766], ["C", 0.1667, 0.3333, 0.1766], ["C", 0.3333, 0.6667, 0.1766], ["C", 0.3333, 0.1667, 0.1766], ["C", 0.5, 0.5, 0.1766], ["C", 0.6667, 0.8333, 0.1766], ["C", 0.5, 1.0, 0.1766], ["C", 0.6667, 0.3333, 0.1766], ["C", 0.8333, 0.6667, 0.1766], ["C", 0.8333, 0.1667, 0.1766], ["Si", 1.0, 0.5, 0.2175], ["Si", 0.1667, 0.8333, 0.2175], ["Si", 0.0, 0.0, 0.2175], ["Si", 0.1667, 0.3333, 0.2175], ["Si", 0.3333, 0.6667, 0.2175], ["Si", 0.3333, 0.1667, 0.2175], ["Si", 0.5, 0.5, 0.2175], ["Si", 0.6667, 0.8333, 0.2175], ["Si", 0.5, 1.0, 0.2175], ["Si", 0.6667, 0.3333, 0.2175], ["Si", 0.8333, 0.6667, 0.2175], ["Si", 0.8333, 0.1667, 0.2175], ["C", 0.1667, 0.6667, 0.2311], ["C", 0.3333, 0.0, 0.2311], ["C", 0.1667, 0.1667, 0.2311], ["C", 0.3333, 0.5, 0.2311], ["C", 0.5, 0.8333, 0.2311], ["C", 0.5, 0.3333, 0.2311], ["C", 0.6667, 0.6667, 0.2311], ["C", 0.8333, 0.0, 0.2311], ["C", 0.6667, 0.1667, 0.2311], ["C", 0.8333, 0.5, 0.2311], ["C", 0.0, 0.8333, 0.2311], ["C", 0.0, 0.3333, 0.2311], ["H", 0.1667, 0.6667, 0.2542], ["H", 0.3333, 0.0, 0.2542], ["H", 0.1667, 0.1667, 0.2542], ["H", 0.3333, 0.5, 0.2542], ["H", 0.5, 0.8333, 0.2542], ["H", 0.5, 0.3333, 0.2542], ["H", 0.6667, 0.6667, 0.2542], ["H", 0.8333, 0.0, 0.2542], ["H", 0.6667, 0.1667, 0.2542], ["H", 0.8333, 0.5, 0.2542], ["H", 0.0, 0.8333, 0.2542], ["H", 0.0, 0.3333, 0.2542], ["Zr", 0.8659, 0.4452, 0.661], ["O", 0.2423, 0.6185, 0.6994], ["O", 0.759, 0.5938, 0.7975], ["O", 0.6601, 0.2217, 0.6742], ["Zr", 0.6882, 0.2041, 0.9373], ["O", 0.5345, 0.1917, 0.7594], ["O", 0.6616, 0.0695, 0.8189], ["Zr", 0.6136, 0.3752, 0.7875], ["Zr", 0.0516, 0.5027, 0.7205], ["O", 0.8407, 0.4318, 0.7102], ["O", 0.1581, 0.822, 0.9645], ["O", 0.5962, 0.9038, 0.6926], ["O", 0.8363, 0.1604, 0.6279], ["O", 0.8472, 0.0857, 0.682], ["O", 0.4728, 0.2307, 0.8213], ["O", 0.7745, 0.332, 0.7888], ["Zr", 0.6458, 0.6651, 0.656], ["O", 0.0455, 0.6712, 0.7388], ["O", 0.762, 0.946, 0.8661], ["O", 0.5208, 0.0404, 0.9623], ["O", 0.9988, 0.9787, 0.9657], ["O", 0.6528, 0.4649, 0.7442], ["O", 0.3524, 0.1804, 0.6279], ["O", 0.4679, 0.6188, 0.6795], ["O", 0.0946, 0.4361, 0.7582], ["O", 0.7314, 0.1574, 0.733], ["Zr", 0.8499, 0.5273, 0.8861], ["O", 0.0323, 0.5153, 0.9636], ["Zr", 0.9277, 0.7226, 0.8217], ["O", 0.6692, 0.4869, 0.6755], ["O", 0.0168, 0.6413, 0.9132], ["O", 0.4302, 0.6019, 0.7464], ["O", 0.5239, 0.7026, 0.9066], ["Zr", 0.2584, 0.5116, 0.6626], ["Zr", 0.6316, 0.2798, 0.7207], ["O", 0.8352, 0.8417, 0.9197], ["Zr", 0.4241, 0.6202, 0.831], ["O", 0.2464, 0.5483, 0.8077], ["Zr", 0.3147, 0.0198, 0.8936], ["O", 0.6995, 0.5532, 0.9047], ["O", 0.3235, 0.6487, 0.6288], ["Er", 0.0052, 0.4808, 0.8016], ["O", 0.9804, 0.6526, 0.677], ["Er", 0.6439, 0.6986, 0.7704], ["O", 0.087, 0.7173, 0.7982], ["O", 0.7776, 0.3342, 0.9029], ["O", 0.5132, 0.0649, 0.8774], ["Er", 0.0346, 0.1661, 0.6563], ["O", 0.6792, 0.8338, 0.9643], ["O", 0.2683, 0.273, 0.7493], ["Zr", 0.2882, 0.4371, 0.7727], ["Er", 0.8396, 0.6491, 0.7156], ["Zr", 0.2175, 0.8472, 0.7634], ["O", 0.1868, 0.2421, 0.8022], ["Zr", 0.9978, 0.7925, 0.9388], ["O", 0.6101, 0.8908, 0.7523], ["Zr", 0.2262, 0.1686, 0.7112], ["O", 0.6808, 0.3415, 0.9647], ["O", 0.5158, 0.009, 0.6277], ["O", 0.8309, 0.1791, 0.9652], ["O", 0.9418, 0.9127, 0.8039], ["O", 0.9142, 0.5331, 0.8421], ["Zr", 0.7921, 0.9772, 0.8232], ["O", 0.6312, 0.7816, 0.8134], ["Zr", 0.2243, 0.2818, 0.9295], ["Zr", 0.0547, 0.0866, 0.7734], ["O", 0.8208, 0.6667, 0.9644], ["Zr", 0.6396, 0.0792, 0.7731], ["O", 0.1061, 0.9313, 0.9062], ["O", 0.8315, 0.6785, 0.6275], ["O", 0.3612, 0.4384, 0.8522], ["O", 0.2224, 0.4621, 0.9164], ["O", 0.4733, 0.4998, 0.7961], ["Zr", 0.9523, 0.9608, 0.8814], ["O", 0.2323, 0.3157, 0.6836], ["O", 0.1595, 0.9889, 0.7536], ["O", 0.4983, 0.5092, 0.9629], ["O", 0.3486, 0.8569, 0.7332], ["O", 0.4395, 0.8053, 0.85], ["O", 0.4049, 0.9475, 0.7916], ["O", 0.5085, 0.484, 0.6286], ["O", 0.6958, 0.0269, 0.9182], ["Zr", 0.0135, 0.8343, 0.655], ["O", 0.1082, 0.0146, 0.6809], ["Zr", 0.4568, 0.0271, 0.8324], ["O", 0.3375, 0.6768, 0.9648], ["Zr", 0.8507, 0.0181, 0.9429], ["O", 0.2668, 0.0065, 0.8516], ["O", 0.0272, 0.4041, 0.6769], ["Zr", 0.278, 0.229, 0.8437], ["O", 0.8047, 0.816, 0.7373], ["O", 0.1558, 0.8357, 0.6268], ["O", 0.9972, 0.9884, 0.6266], ["O", 0.6823, 0.3468, 0.6266], ["O", 0.8197, 0.7854, 0.6794], ["Zr", 0.1971, 0.6179, 0.9331], ["Zr", 0.7944, 0.9983, 0.7221], ["O", 0.3311, 0.8301, 0.9089], ["Zr", 0.6354, 0.6504, 0.9329], ["O", 0.6622, 0.8358, 0.6295], ["Zr", 0.5142, 0.2974, 0.6556], ["O", 0.9885, 0.4987, 0.626], ["O", 0.9048, 0.7674, 0.8626], ["O", 0.0109, 0.114, 0.7308], ["O", 0.0598, 0.1091, 0.8513], ["O", 0.4345, 0.2171, 0.698], ["O", 0.3143, 0.2129, 0.8921], ["O", 0.1726, 0.3505, 0.6276], ["Zr", 0.6658, 0.04, 0.6577], ["O", 0.148, 0.3136, 0.9659], ["Zr", 0.4413, 0.7514, 0.7177], ["Zr", 0.5302, 0.8769, 0.8909], ["O", 0.8579, 0.087, 0.7822], ["O", 0.0203, 0.133, 0.9149], ["O", 0.3152, 0.1879, 0.9601]]}, "structure_after_r2scan": {"lattice_angstrom": [[9.228, 5.328, 0.0], [-9.228, 5.328, 0.0], [0.0, 0.0, 46.316]], "sites_fractional": [["Si", 0.9984, 0.4999, 0.5913], ["Si", 0.1653, 0.8317, 0.592], ["Si", 0.9981, 0.9959, 0.5912], ["Si", 0.1665, 0.3348, 0.592], ["Si", 0.3305, 0.6626, 0.5933], ["Si", 0.3342, 0.1659, 0.5924], ["Si", 0.4991, 0.4943, 0.5922], ["Si", 0.6637, 0.8327, 0.5929], ["Si", 0.4994, 0.9993, 0.5924], ["Si", 0.6695, 0.3343, 0.5909], ["Si", 0.8318, 0.6674, 0.5916], ["Si", 0.8332, 0.1652, 0.5922], ["C", 0.1668, 0.6657, 0.5787], ["C", 0.3328, 0.9991, 0.579], ["C", 0.1662, 0.1661, 0.5792], ["C", 0.3344, 0.4986, 0.5788], ["C", 0.4974, 0.8312, 0.5793], ["C", 0.5006, 0.3311, 0.5781], ["C", 0.6636, 0.6656, 0.5791], ["C", 0.8314, 0.9978, 0.5787], ["C", 0.6673, 0.1661, 0.5785], ["C", 0.833, 0.5016, 0.5779], ["C", 0.999, 0.8315, 0.5777], ["C", 0.9991, 0.3324, 0.5785], ["Si", 0.167, 0.6666, 0.5377], ["Si", 0.3333, 0.9998, 0.5378], ["Si", 0.1667, 0.1666, 0.5378], ["Si", 0.3337, 0.4999, 0.5377], ["Si", 0.4992, 0.8326, 0.538], ["Si", 0.5, 0.3329, 0.5373], ["Si", 0.6658, 0.6665, 0.5377], ["Si", 0.8326, 0.9994, 0.5376], ["Si", 0.6668, 0.1665, 0.5375], ["Si", 0.8333, 0.5005, 0.5372], ["Si", 0.9997, 0.8327, 0.5372], ["Si", 0.9996, 0.3329, 0.5375], ["C", 0.1667, 0.5, 0.5238], ["C", 0.3333, 0.8333, 0.5238], ["C", 0.1667, 1.0, 0.5238], ["C", 0.3333, 0.3333, 0.5238], ["C", 0.5, 0.6667, 0.5238], ["C", 0.5, 0.1667, 0.5238], ["C", 0.6667, 0.5, 0.5238], ["C", 0.8333, 0.8333, 0.5238], ["C", 0.6667, 1.0, 0.5238], ["C", 0.8333, 0.3333, 0.5238], ["C", 0.0, 0.6667, 0.5238], ["C", 0.0, 0.1667, 0.5238], ["Si", 0.1667, 0.5, 0.483], ["Si", 0.3333, 0.8333, 0.483], ["Si", 0.1667, 1.0, 0.483], ["Si", 0.3333, 0.3333, 0.483], ["Si", 0.5, 0.6667, 0.483], ["Si", 0.5, 0.1667, 0.483], ["Si", 0.6667, 0.5, 0.483], ["Si", 0.8333, 0.8333, 0.483], ["Si", 0.6667, 1.0, 0.483], ["Si", 0.8333, 0.3333, 0.483], ["Si", 0.0, 0.6667, 0.483], ["Si", 0.0, 0.1667, 0.483], ["C", 0.1667, 0.6667, 0.4693], ["C", 0.3333, 0.0, 0.4693], ["C", 0.1667, 0.1667, 0.4693], ["C", 0.3333, 0.5, 0.4693], ["C", 0.5, 0.8333, 0.4693], ["C", 0.5, 0.3333, 0.4693], ["C", 0.6667, 0.6667, 0.4693], ["C", 0.8333, 0.0, 0.4693], ["C", 0.6667, 0.1667, 0.4693], ["C", 0.8333, 0.5, 0.4693], ["C", 0.0, 0.8333, 0.4693], ["C", 0.0, 0.3333, 0.4693], ["Si", 0.1667, 0.6667, 0.4286], ["Si", 0.3333, 0.0, 0.4286], ["Si", 0.1667, 0.1667, 0.4286], ["Si", 0.3333, 0.5, 0.4286], ["Si", 0.5, 0.8333, 0.4286], ["Si", 0.5, 0.3333, 0.4286], ["Si", 0.6667, 0.6667, 0.4286], ["Si", 0.8333, 0.0, 0.4286], ["Si", 0.6667, 0.1667, 0.4286], ["Si", 0.8333, 0.5, 0.4286], ["Si", 0.0, 0.8333, 0.4286], ["Si", 0.0, 0.3333, 0.4286], ["C", 1.0, 0.5, 0.4151], ["C", 0.1667, 0.8333, 0.4151], ["C", 0.0, 0.0, 0.4151], ["C", 0.1667, 0.3333, 0.4151], ["C", 0.3333, 0.6667, 0.4151], ["C", 0.3333, 0.1667, 0.4151], ["C", 0.5, 0.5, 0.4151], ["C", 0.6667, 0.8333, 0.4151], ["C", 0.5, 1.0, 0.4151], ["C", 0.6667, 0.3333, 0.4151], ["C", 0.8333, 0.6667, 0.4151], ["C", 0.8333, 0.1667, 0.4151], ["Si", 1.0, 0.5, 0.3742], ["Si", 0.1667, 0.8333, 0.3742], ["Si", 0.0, 0.0, 0.3742], ["Si", 0.1667, 0.3333, 0.3742], ["Si", 0.3333, 0.6667, 0.3742], ["Si", 0.3333, 0.1667, 0.3742], ["Si", 0.5, 0.5, 0.3742], ["Si", 0.6667, 0.8333, 0.3742], ["Si", 0.5, 1.0, 0.3742], ["Si", 0.6667, 0.3333, 0.3742], ["Si", 0.8333, 0.6667, 0.3742], ["Si", 0.8333, 0.1667, 0.3742], ["C", 0.1667, 0.6667, 0.3606], ["C", 0.3333, 0.0, 0.3606], ["C", 0.1667, 0.1667, 0.3606], ["C", 0.3333, 0.5, 0.3606], ["C", 0.5, 0.8333, 0.3606], ["C", 0.5, 0.3333, 0.3606], ["C", 0.6667, 0.6667, 0.3606], ["C", 0.8333, 0.0, 0.3606], ["C", 0.6667, 0.1667, 0.3606], ["C", 0.8333, 0.5, 0.3606], ["C", 0.0, 0.8333, 0.3606], ["C", 0.0, 0.3333, 0.3606], ["H", 0.1667, 0.6667, 0.3375], ["H", 0.3333, 0.0, 0.3375], ["H", 0.1667, 0.1667, 0.3375], ["H", 0.3333, 0.5, 0.3375], ["H", 0.5, 0.8333, 0.3375], ["H", 0.5, 0.3333, 0.3375], ["H", 0.6667, 0.6667, 0.3375], ["H", 0.8333, 0.0, 0.3375], ["H", 0.6667, 0.1667, 0.3375], ["H", 0.8333, 0.5, 0.3375], ["H", 0.0, 0.8333, 0.3375], ["H", 0.0, 0.3333, 0.3375], ["Si", 0.0068, 0.5033, 0.9987], ["Si", 0.168, 0.8321, 0.0003], ["Si", 0.0034, 0.9965, 0.0012], ["Si", 0.1618, 0.3286, 0.0005], ["Si", 0.3349, 0.6686, 0.9999], ["Si", 0.3303, 0.1709, 0.996], ["Si", 0.4974, 0.4994, 0.9988], ["Si", 0.666, 0.832, 1.0], ["Si", 0.5015, 0.0065, 0.9975], ["Si", 0.6684, 0.3364, 0.9999], ["Si", 0.8298, 0.6642, 0.0005], ["Si", 0.8333, 0.1718, 0.0018], ["C", 0.1695, 0.6684, 0.0139], ["C", 0.3334, 0.0037, 0.0112], ["C", 0.1667, 0.1652, 0.0137], ["C", 0.3313, 0.4986, 0.0128], ["C", 0.5018, 0.8377, 0.0123], ["C", 0.4989, 0.3336, 0.012], ["C", 0.6642, 0.6655, 0.0135], ["C", 0.8348, 0.0015, 0.0127], ["C", 0.666, 0.1686, 0.0139], ["C", 0.8367, 0.5014, 0.0128], ["C", 0.9994, 0.8296, 0.014], ["C", 0.9999, 0.3353, 0.0139], ["Si", 0.167, 0.6668, 0.0543], ["Si", 0.3336, 0.0013, 0.0532], ["Si", 0.1673, 0.1663, 0.0542], ["Si", 0.333, 0.4995, 0.0539], ["Si", 0.5002, 0.8345, 0.0537], ["Si", 0.4991, 0.3328, 0.0534], ["Si", 0.6657, 0.6659, 0.0543], ["Si", 0.8336, 0.0003, 0.0542], ["Si", 0.666, 0.1667, 0.0544], ["Si", 0.8343, 0.5002, 0.054], ["Si", 1.0, 0.8323, 0.0546], ["Si", 1.0, 0.3341, 0.0545], ["C", 0.1667, 0.5, 0.0678], ["C", 0.3333, 0.8333, 0.0678], ["C", 0.1667, 1.0, 0.0678], ["C", 0.3333, 0.3333, 0.0678], ["C", 0.5, 0.6667, 0.0678], ["C", 0.5, 0.1667, 0.0678], ["C", 0.6667, 0.5, 0.0678], ["C", 0.8333, 0.8333, 0.0678], ["C", 0.6667, 1.0, 0.0678], ["C", 0.8333, 0.3333, 0.0678], ["C", 0.0, 0.6667, 0.0678], ["C", 0.0, 0.1667, 0.0678], ["Si", 0.1667, 0.5, 0.1087], ["Si", 0.3333, 0.8333, 0.1087], ["Si", 0.1667, 1.0, 0.1087], ["Si", 0.3333, 0.3333, 0.1087], ["Si", 0.5, 0.6667, 0.1087], ["Si", 0.5, 0.1667, 0.1087], ["Si", 0.6667, 0.5, 0.1087], ["Si", 0.8333, 0.8333, 0.1087], ["Si", 0.6667, 1.0, 0.1087], ["Si", 0.8333, 0.3333, 0.1087], ["Si", 0.0, 0.6667, 0.1087], ["Si", 0.0, 0.1667, 0.1087], ["C", 0.1667, 0.6667, 0.1223], ["C", 0.3333, 0.0, 0.1223], ["C", 0.1667, 0.1667, 0.1223], ["C", 0.3333, 0.5, 0.1223], ["C", 0.5, 0.8333, 0.1223], ["C", 0.5, 0.3333, 0.1223], ["C", 0.6667, 0.6667, 0.1223], ["C", 0.8333, 0.0, 0.1223], ["C", 0.6667, 0.1667, 0.1223], ["C", 0.8333, 0.5, 0.1223], ["C", 0.0, 0.8333, 0.1223], ["C", 0.0, 0.3333, 0.1223], ["Si", 0.1667, 0.6667, 0.1631], ["Si", 0.3333, 0.0, 0.1631], ["Si", 0.1667, 0.1667, 0.1631], ["Si", 0.3333, 0.5, 0.1631], ["Si", 0.5, 0.8333, 0.1631], ["Si", 0.5, 0.3333, 0.1631], ["Si", 0.6667, 0.6667, 0.1631], ["Si", 0.8333, 0.0, 0.1631], ["Si", 0.6667, 0.1667, 0.1631], ["Si", 0.8333, 0.5, 0.1631], ["Si", 0.0, 0.8333, 0.1631], ["Si", 0.0, 0.3333, 0.1631], ["C", 1.0, 0.5, 0.1766], ["C", 0.1667, 0.8333, 0.1766], ["C", 0.0, 0.0, 0.1766], ["C", 0.1667, 0.3333, 0.1766], ["C", 0.3333, 0.6667, 0.1766], ["C", 0.3333, 0.1667, 0.1766], ["C", 0.5, 0.5, 0.1766], ["C", 0.6667, 0.8333, 0.1766], ["C", 0.5, 1.0, 0.1766], ["C", 0.6667, 0.3333, 0.1766], ["C", 0.8333, 0.6667, 0.1766], ["C", 0.8333, 0.1667, 0.1766], ["Si", 1.0, 0.5, 0.2175], ["Si", 0.1667, 0.8333, 0.2175], ["Si", 0.0, 0.0, 0.2175], ["Si", 0.1667, 0.3333, 0.2175], ["Si", 0.3333, 0.6667, 0.2175], ["Si", 0.3333, 0.1667, 0.2175], ["Si", 0.5, 0.5, 0.2175], ["Si", 0.6667, 0.8333, 0.2175], ["Si", 0.5, 1.0, 0.2175], ["Si", 0.6667, 0.3333, 0.2175], ["Si", 0.8333, 0.6667, 0.2175], ["Si", 0.8333, 0.1667, 0.2175], ["C", 0.1667, 0.6667, 0.2311], ["C", 0.3333, 0.0, 0.2311], ["C", 0.1667, 0.1667, 0.2311], ["C", 0.3333, 0.5, 0.2311], ["C", 0.5, 0.8333, 0.2311], ["C", 0.5, 0.3333, 0.2311], ["C", 0.6667, 0.6667, 0.2311], ["C", 0.8333, 0.0, 0.2311], ["C", 0.6667, 0.1667, 0.2311], ["C", 0.8333, 0.5, 0.2311], ["C", 0.0, 0.8333, 0.2311], ["C", 0.0, 0.3333, 0.2311], ["H", 0.1667, 0.6667, 0.2542], ["H", 0.3333, 0.0, 0.2542], ["H", 0.1667, 0.1667, 0.2542], ["H", 0.3333, 0.5, 0.2542], ["H", 0.5, 0.8333, 0.2542], ["H", 0.5, 0.3333, 0.2542], ["H", 0.6667, 0.6667, 0.2542], ["H", 0.8333, 0.0, 0.2542], ["H", 0.6667, 0.1667, 0.2542], ["H", 0.8333, 0.5, 0.2542], ["H", 0.0, 0.8333, 0.2542], ["H", 0.0, 0.3333, 0.2542], ["Zr", 0.8607, 0.4353, 0.6604], ["O", 0.234, 0.6079, 0.6988], ["O", 0.7469, 0.5833, 0.7986], ["O", 0.6528, 0.2128, 0.6741], ["Zr", 0.6838, 0.197, 0.9382], ["O", 0.5304, 0.1788, 0.7596], ["O", 0.6525, 0.0534, 0.8163], ["Zr", 0.6126, 0.3628, 0.7879], ["Zr", 0.0447, 0.4938, 0.7203], ["O", 0.8333, 0.4193, 0.71], ["O", 0.1565, 0.8192, 0.9645], ["O", 0.5889, 0.8882, 0.6915], ["O", 0.8338, 0.1572, 0.6282], ["O", 0.8417, 0.0748, 0.6817], ["O", 0.4689, 0.2148, 0.8208], ["O", 0.7762, 0.33, 0.7897], ["Zr", 0.6413, 0.6617, 0.6557], ["O", 0.0357, 0.663, 0.7369], ["O", 0.7605, 0.9391, 0.8642], ["O", 0.5181, 0.0348, 0.9624], ["O", 0.9993, 0.9755, 0.9656], ["O", 0.6487, 0.4549, 0.7446], ["O", 0.3507, 0.1778, 0.6279], ["O", 0.4588, 0.6052, 0.6792], ["O", 0.0887, 0.4343, 0.7588], ["O", 0.7177, 0.1367, 0.732], ["Zr", 0.849, 0.5179, 0.8866], ["O", 0.0322, 0.5117, 0.9638], ["Zr", 0.9212, 0.7104, 0.8216], ["O", 0.6641, 0.4825, 0.6757], ["O", 0.0166, 0.6331, 0.9133], ["O", 0.4186, 0.5846, 0.7462], ["O", 0.5264, 0.6963, 0.9061], ["Zr", 0.2505, 0.5027, 0.6617], ["Zr", 0.6252, 0.2669, 0.7207], ["O", 0.8353, 0.839, 0.9198], ["Zr", 0.4195, 0.6054, 0.8313], ["O", 0.236, 0.5298, 0.8094], ["Zr", 0.3104, 0.0056, 0.8929], ["O", 0.7068, 0.553, 0.906], ["O", 0.3207, 0.6438, 0.6286], ["Er", 0.0023, 0.472, 0.8028], ["O", 0.9713, 0.6424, 0.6765], ["Er", 0.6303, 0.6735, 0.7691], ["O", 0.0761, 0.6996, 0.7969], ["O", 0.7719, 0.3248, 0.903], ["O", 0.5092, 0.0513, 0.8757], ["Er", 0.028, 0.159, 0.6562], ["O", 0.6794, 0.8307, 0.9643], ["O", 0.2481, 0.2597, 0.7489], ["Zr", 0.2763, 0.4229, 0.7734], ["Er", 0.8288, 0.6336, 0.7143], ["Zr", 0.207, 0.8309, 0.7624], ["O", 0.1786, 0.2278, 0.8023], ["Zr", 0.997, 0.7864, 0.9388], ["O", 0.5987, 0.8673, 0.7511], ["Zr", 0.2198, 0.1602, 0.7105], ["O", 0.6793, 0.3378, 0.9647], ["O", 0.513, 0.005, 0.6276], ["O", 0.8291, 0.1745, 0.9652], ["O", 0.9375, 0.9034, 0.8046], ["O", 0.9142, 0.5266, 0.8423], ["Zr", 0.7783, 0.9566, 0.8212], ["O", 0.6195, 0.7634, 0.8112], ["Zr", 0.2246, 0.2728, 0.9302], ["Zr", 0.0474, 0.0731, 0.773], ["O", 0.8208, 0.6643, 0.9646], ["Zr", 0.6206, 0.0502, 0.7712], ["O", 0.1027, 0.9203, 0.9053], ["O", 0.8271, 0.6771, 0.6274], ["O", 0.3659, 0.4272, 0.8527], ["O", 0.2252, 0.4551, 0.9171], ["O", 0.4623, 0.4839, 0.7959], ["Zr", 0.9485, 0.9531, 0.8813], ["O", 0.2235, 0.3055, 0.6832], ["O", 0.1559, 0.978, 0.7543], ["O", 0.4988, 0.5066, 0.9632], ["O", 0.3436, 0.8441, 0.7327], ["O", 0.4384, 0.7927, 0.8497], ["O", 0.3942, 0.9268, 0.7908], ["O", 0.5063, 0.4821, 0.6283], ["O", 0.6961, 0.0219, 0.918], ["Zr", 0.009, 0.8274, 0.6546], ["O", 0.103, 0.0078, 0.6802], ["Zr", 0.4496, 0.0103, 0.8317], ["O", 0.3372, 0.6735, 0.9648], ["Zr", 0.8523, 0.0153, 0.9432], ["O", 0.2616, 0.9895, 0.8507], ["O", 0.0194, 0.3925, 0.6764], ["Zr", 0.2805, 0.2187, 0.8438], ["O", 0.7909, 0.7929, 0.7367], ["O", 0.1534, 0.8319, 0.627], ["O", 0.9948, 0.9863, 0.6268], ["O", 0.679, 0.3429, 0.6268], ["O", 0.8141, 0.7788, 0.6797], ["Zr", 0.1963, 0.6102, 0.9335], ["Zr", 0.7876, 0.9794, 0.7213], ["O", 0.3326, 0.8219, 0.9087], ["Zr", 0.6358, 0.6472, 0.9337], ["O", 0.6588, 0.8321, 0.6293], ["Zr", 0.5101, 0.2926, 0.6557], ["O", 0.9874, 0.4961, 0.6262], ["O", 0.901, 0.7602, 0.8621], ["O", 0.0016, 0.091, 0.7297], ["O", 0.07, 0.1057, 0.8533], ["O", 0.4303, 0.2116, 0.6982], ["O", 0.32, 0.2009, 0.8924], ["O", 0.166, 0.3414, 0.6276], ["Zr", 0.6607, 0.0309, 0.6573], ["O", 0.1425, 0.3056, 0.9658], ["Zr", 0.4343, 0.7353, 0.717], ["Zr", 0.5319, 0.8705, 0.8908], ["O", 0.8448, 0.063, 0.7795], ["O", 0.0211, 0.1255, 0.9148], ["O", 0.3155, 0.1859, 0.9607]]}, "definitions": "The barrier for holes is the channel's valence edge less the insulator's, and that for electrons is the insulator's conduction edge less the channel's. By our own rule, the glass's valence edge passes over one filled level for every 20 anions, which in oxides usually puts it 0.2 to 0.7 eV under the highest, and with nitrogen can put it further. Its conduction edge passes over up to as many empty levels that are spread over fewer than ten atoms.", "run_times": ["r²SCAN and HSE06 on the channel's crystal in our DFT code (8 atoms): 8 s on 16 vCPUs (Intel Xeon).", "melt, quench and vibrations of the glass with PET-MAD, 6 runs (103 atoms): 2,285 to 2,476 s each on 4 vCPUs (AMD EPYC).", "r²SCAN relaxation of the glass in our DFT code, 6 runs (103 atoms): 302 to 1,000 s each on 16 vCPUs (AMD EPYC, Intel Xeon).", "levels of the glass in our DFT code, once with HSE06 and twice with dielectric-dependent PBE0, 6 runs (103 atoms): 288 to 442 s each on 16 vCPUs (AMD EPYC, Intel Xeon).", "melt and quench of the insulator on the channel with PET-MAD, 10 runs (283 atoms): 792 to 1,653 s each on 16 vCPUs (AMD EPYC, Intel Xeon).", "r²SCAN relaxation of the stack in our DFT code, 10 runs (379 atoms): 238 to 551 s each on 16 vCPUs (AMD EPYC)."]}